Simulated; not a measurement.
{"formula": "Rb2Ag2HfTe4", "space_group": "C222", "property": "band gap under pressure", "method": {"name": "r²SCAN+rVV10, from cells of slightly less and more volume with the shape and atoms relaxed, at 0 K", "program": "dft", "known_error": "In our tests of r²SCAN on nine mostly stiff crystals without moments, the gap's dE/d ln V was on average 1.0 eV from the measured one and its dE/dP 7 meV per GPa, though a soft crystal's error per GPa can be many times that."}, "notes": ["The slopes leave out spin–orbit coupling, which can change them.", "The remaining notes are on the crystal's structure and ground state.", "r²SCAN+rVV10 puts Cu's and Ag's filled d levels too high, so such a compound's gap is typically 0.6 to 1.1 eV too narrow, and can close."], "structure": {"cell": {"a": 6.461, "b": 14.797, "c": 6.446}, "sites": [["Rb", "4k", 0.25, 0.25, 0.2566], ["Ag", "2a", 0, 0, 0], ["Ag", "2c", 0.5, 0, 0.5], ["Hf", "2b", 0, 0.5, 0], ["Te", "8l", 0.2414, 0.3896, 0.7592]], "relaxed_in": "r²SCAN+rVV10", "starting_structure": "a calculated one, made by putting other elements into a structure from the Materials Project or the Crystallography Open Database and relaxing it with the learned potential PET-OMat"}, "values": {"gap_slope_with_pressure_meV_per_GPa": -116, "gap_slope_with_log_volume_eV": 2.67, "least_direct_gap_slope_with_log_volume_eV": 1.81, "hydrostatic_bulk_modulus_GPa": 23.1}, "ground_state": {"method": "r²SCAN+rVV10", "program": "dft", "energy_above_hull_meV_per_atom": 0, "band_gap_eV": 1.67, "band_gap_with_spin_orbit_eV": 1.66, "magnetic_order": "none"}, "notes_on_the_results": {"notes": ["With 2% less and more volume (steps of 0.02 in ln V), and the shape and atoms relaxed, the pressure changes by +0.48 and −0.44 GPa, which is a bulk modulus of 23.1 GPa. Each 1% of volume changes a by 0.31%, b by 0.39% and c by 0.30%.", "The r²SCAN+rVV10 gap changes by −55 meV when squeezed and by +52 meV when stretched, so dE/d ln V is 2.67 eV and dE/dP is −116.0 meV per GPa.", "The least direct gap changes by −38 meV when squeezed and by +35 meV when stretched, so its dE/d ln V is 1.81 eV and its dE/dP is −78.4 meV per GPa."]}, "run_times": {"this_property": ["r²SCAN+rVV10 relaxation in a fixed cell, 6 runs (9 atoms, 128 k-points): from 15 s (1 step) to 41 s (3 steps) on 16 vCPUs (Intel Xeon), summing to 2.6 min.", "r²SCAN+rVV10 single point with band energies, 3 runs (9 atoms, 36 k-points, bands at 29 k-points): 23 to 26 s each on 4 vCPUs (Intel Xeon), summing to 74 s.", "Together these used 47 vCPU-minutes."]}}